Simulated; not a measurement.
{"formula": "MnFeNi14", "space_group": "P4/mmm", "property": "magnetic ground state among collinear orders", "method": {"name": "r²SCAN", "program": "dft", "known_error": "On metals of V to Ni other than oxides and halides in our tests, it told rightly whether a magnet has a net moment or is an antiferromagnet in 82 of 96, made strong magnets' net moments 14% too large on average, and gave moments to 13 of 22 that have no magnetic order. Its competing phases and elements may have used any of our builds. Put on one zero, their energies agreed within 0.13 meV per atom in nine of ten, but about one magnetic run in fifty ended in another state."}, "notes": ["The moments are spins alone, and a site's is that within a sphere whose radius is about 0.4 of its atom's shortest bond.", "A label such as Ni1 counts that element's sites, in the structure's order.", "Moments that are too large can reverse the polarisation's sign, as they do in iron.", "r²SCAN puts the magnetic metals Cr, Fe and Co too low in energy beside many of their compounds, so one that has been made can seem unstable, most of all where that element is among its competing phases.", "In our tests r²SCAN made most magnetic metals' net moments too large, a few by over half. A weak moment can be several times too large, and even a large one may not be real."], "caution": "Some of these results are doubtful; see the notes after them.", "values": {"magnetic_order": "ferromagnetic", "kind_of_order_is_decided_in_this_method": true, "net_moment_μB_per_formula_unit": 16.57, "magnetisation_T": 1.12, "site_moments_μB": {"Mn": 3.5, "Fe": 3.15, "Ni1": 0.77, "Ni2": 0.77, "Ni3": 0.79, "Ni4": 0.79, "Ni5": 0.78}, "spin_polarisation_at_fermi_level_percent": -72, "list_of_orders": [{"order": "parallel spins", "energy_meV_per_magnetic_atom": 0}, {"order": "spins opposed in none of the Fe–Mn pairs at 3.50 Å and 1/6 of the Mn–Mn pairs at 7.01 Å", "energy_meV_per_magnetic_atom": 18.3}, {"order": "spins opposed in none of the Fe–Mn pairs at 3.50 Å and 1/3 of the Mn–Mn pairs at 7.01 Å", "energy_meV_per_magnetic_atom": 36}, {"order": "Fe opposed to Mn (spins opposed in all of the Fe–Mn pairs at 3.50 Å and none of the Mn–Mn pairs at 7.01 Å)", "energy_meV_per_magnetic_atom": 57}]}, "structure": {"cell": {"a": 4.955, "c": 7.006}, "sites": [["Mn", "1a", 0, 0, 0], ["Fe", "1c", 0.5, 0.5, 0], ["Ni", "1b", 0, 0, 0.5], ["Ni", "1d", 0.5, 0.5, 0.5], ["Ni", "2e", 0, 0.5, 0.5], ["Ni", "2f", 0, 0.5, 0], ["Ni", "8r", 0.2515, 0.2515, 0.2532]], "relaxed_in": "r²SCAN", "starting_structure": "a calculated one from the Alexandria database"}, "ground_state": {"method": "r²SCAN", "program": "dft", "energy_above_hull_meV_per_atom": 17}, "notes_on_the_results": {"notes": ["By their coarse meshes of k-points, the list's energies can be several meV off.", "The polarisation is averaged over about 0.1 eV, and is negative since it favours the minority spin.", "This is the lowest state found from 11 collinear starts. The list's distances and energies, per Mn or Fe or Ni atom, are from rougher runs with fewer k-points, on the structure relaxed from parallel spins. With the two compared states relaxed and with the full k-points, the best other state of short period (spins opposed in none of the Fe–Mn pairs at 3.50 Å and 1/3 of Mn–Mn at 7.01 Å) lies 35 meV per Mn or Fe or Ni atom higher. An order that turns over less often, as with two layers up and two down, or unevenly, as with one spin in four, lies closer to parallel spins, at +18.3 meV per Mn or Fe or Ni atom in the rougher runs, but isn't counted as the best other state. The list leaves out further states, from +64 up."]}}